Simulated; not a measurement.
{"formula": "Sr2Au4SnSi3", "space_group": "P-4m2", "property": "Bader charges", "method": {"name": "r²SCAN, with Bader's analysis of the density", "program": "our DFT code", "known_error": "In our tests on over 100 crystals, our DFT code's and VASP's mean charges of an element differed by 0.01 e in the median, and by about 0.3 e at most, in perchlorates, where our DFT code's match a calculation with all the electrons."}, "notes": ["Sites are numbered by element in the order of the structure's list, and are given only where an element's atoms differ by 0.05 e or more.", "A Bader charge is not an oxidation state: in a salt it's usually smaller, and in an alloy it also counts how the atoms share the space.", "Our own script averages the atoms' charges, and gives any maximum of the density on a bond between two like atoms of a non-metal or metalloid to those atoms.", "Electrons between the atoms, as in an electride, count as an atom's unless the density has a maximum there.", "The values leave out spin–orbit coupling."], "structure": {"cell": {"a": 4.433, "c": 10.795}, "sites": [["Sr", "2g", 0, 0.5, 0.2385], ["Au", "1a", 0, 0, 0], ["Au", "1b", 0.5, 0.5, 0], ["Au", "2g", 0, 0.5, 0.6504], ["Sn", "1c", 0.5, 0.5, 0.5], ["Si", "1d", 0, 0, 0.5], ["Si", "2g", 0, 0.5, 0.8769]], "relaxed_in": "r²SCAN", "starting_structure": "a calculated one from the Alexandria database"}, "values": {"mean_charges_e": {"Sr": 1.43, "Au": -1.03, "Sn": 0.4, "Si": 0.28}, "charges_of_unlike_sites_e": {"Au1": -0.87, "Au2": -0.87, "Au3": -1.18, "Si1": 0.0, "Si2": 0.42}, "mean_basin_volumes_Å3": {"Sr": 18.2, "Au": 25.4, "Sn": 21.9, "Si": 17.4}}, "ground_state": {"method": "r²SCAN", "program": "our DFT code", "energy_above_hull_meV_per_atom": 44, "magnetic_order": "none"}, "run_times": {"this_property": ["Our DFT code, r²SCAN single point with Bader charges (10 atoms, 384 k-points): 29 s on 4 vCPUs (AMD EPYC)."]}}